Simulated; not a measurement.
{"formula": "K3BiPu2O9", "space_group": "C2", "property": "magnetic ground state among collinear orders", "method": {"name": "r²SCAN+U (U = 1 eV on Pu)", "program": "dft", "known_error": "Our tests don't give its error for the magnetic order of a compound of Np or Pu, and it can choose the wrong order, or give one to a crystal that really has none."}, "notes": ["The moments are spins alone, and a site's is that within a sphere whose radius is about 0.4 of its atom's shortest bond.", "A label such as O5 counts that element's sites, in the structure's order.", "The values with spin–orbit coupling rest on a further run, with no atom moved and the spins started along c. All the others leave it out. A small change in an actinide's spin doesn't show that the coupling matters little.", "The moments on plutonium are the spins alone, without the orbital moment, which opposes the spin and is usually as large or larger. The real moments on plutonium, and their order, may be quite different, or they may vanish.", "The ground state's two gaps alone don't show whether spin–orbit coupling has inverted the bands.", "With spin–orbit coupling a gap in r²SCAN+U is usually too narrow, unless the bands are inverted, so it needn't be nearer the real one than the gap without."], "caution": "Some of these results are doubtful; see the notes after them.", "structure": {"cell": {"a": 10.51, "b": 6.119, "c": 7.626, "beta": 90.99}, "sites": [["K", "2a", 0, 0, 0], ["K", "4c", 0.1649, 0.505, 0.6577], ["Bi", "2b", 0, 0.0289, 0.5], ["Pu", "4c", 0.1679, 0.4921, 0.16], ["O", "2a", 0, 0.4659, 0], ["O", "4c", 0.0916, 0.264, 0.3479], ["O", "4c", 0.0915, 0.7239, 0.2782], ["O", "4c", 0.1709, 0.0257, 0.6934], ["O", "4c", 0.2478, 0.2547, 0.0349]], "relaxed_in": "r²SCAN+U (U = 1 eV on Pu)", "starting_structure": "a calculated one from the Alexandria database"}, "values": {"magnetic_order": "antiferromagnetic", "kind_of_order_is_decided_in_this_method": true, "net_moment_μB_per_formula_unit": 0.0, "site_moments_μB": {"Pu": [1.94, -1.94], "O5": [0.08, -0.08], "O3": [0.12, -0.12], "O4": [0.08, -0.08]}, "with_spin_orbit": {"sizes_of_spin_moments_μB": {"Pu": 1.74}}, "without_it_on_the_same_k_points": {"sizes_of_spin_moments_μB": {"Pu": 1.94}}, "list_of_orders": [{"order": "the ground state's order (spins opposed in all of the Pu–Pu pairs at 4.26 Å, all at 4.29 Å and all at 6.24 Å)", "energy_meV_per_magnetic_atom": -7.9}, {"order": "spins opposed in all of the Pu–Pu pairs at 4.26 Å, none at 4.29 Å and none at 6.24 Å", "energy_meV_per_magnetic_atom": -7.6}, {"order": "spins opposed in all of the Pu–Pu pairs at 4.26 Å, half at 4.29 Å and half at 6.24 Å", "energy_meV_per_magnetic_atom": -7.6}, {"order": "spins opposed in none of the Pu–Pu pairs at 4.26 Å, all at 4.29 Å and none at 6.24 Å", "energy_meV_per_magnetic_atom": -5.5}, {"order": "parallel spins", "energy_meV_per_magnetic_atom": 0}]}, "ground_state": {"method": "r²SCAN+U", "program": "dft", "energy_above_hull_meV_per_atom": 38}, "notes_on_the_results": {"notes": ["By their coarse meshes of k-points, the list's energies can be several meV off.", "The crystal's relaxation began in space group P-3m1 with 15 atoms in the primitive cell, and didn't keep that symmetry.", "Spins are opposed in all of the Pu–Pu pairs at 4.26 Å and in all at 4.29 Å. The spins form alternating (001) layers, 2.4 to 5.2 Å apart. The pairs that O bridges at over 140° are Pu–O–Pu at 4.26 Å (171°) and 4.29 Å (171°), all opposed.", "This is the lowest state found from 11 collinear starts. The list's distances and energies, per Pu, are from rougher runs with fewer k-points, on the structure relaxed from parallel spins. With the full k-points, and relaxed only where that promised a gain, this state lies 8.2 meV per Pu below parallel spins. Relaxing this order promised next to no gain, so its structure is the one to which the parallel start relaxed. The list leaves out further states, from −4.6 up.", "The electrons with a U may settle in several states, and this is the lowest that a search found in this cell. The orbitals with a U have less symmetry than the starting structure, and the atoms were free to follow. An order of f orbitals can distort a crystal far more here than it really does."]}}